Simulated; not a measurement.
{"formula": "Ba2Ga3Al4Si", "space_group": "P-4m2", "property": "plasma frequency and Fermi velocity", "method": {"name": "r²SCAN", "program": "The DFT code and BoltzTraP2 26.3.1", "known_error": "In our tests on 28 metals, its plasma frequencies missed the measured ones by 13% in the median and were mostly too high, most of all in the magnets Fe and FeSn, at 1.7 and 2.6 times the measured."}, "notes": ["BoltzTraP2 interpolated the bands from 3969 irreducible k-points. The sums over the Fermi surface are at 300 K, without spin–orbit coupling. The plasma frequency is Drude's, unscreened. All electrons are taken to have one mean free path λ, which isn't calculated. Correlations that make electrons heavier are left out."], "values": {"plasma_frequency_eV": 4.56, "rms_fermi_velocity_1e5_m_per_s": 8.66, "resistivity_times_mean_free_path_1e-16_ohm_m2": 22.4, "lowest_plasma_frequency_eV": 1.67, "highest_plasma_frequency_eV": 5.46, "resistivity_times_mean_free_path_along_best_axis_1e-16_ohm_m2": 16.1, "resistivity_times_mean_free_path_along_worst_axis_1e-16_ohm_m2": 104}, "structure": {"cell": {"a": 4.568, "c": 10.775}, "sites": [["Ba", "2g", 0, 0.5, 0.2454], ["Ga", "1a", 0, 0, 0], ["Ga", "2g", 0, 0.5, 0.632], ["Al", "1c", 0.5, 0.5, 0.5], ["Al", "1d", 0, 0, 0.5], ["Al", "2g", 0, 0.5, 0.8781], ["Si", "1b", 0.5, 0.5, 0]], "relaxed_in": "r²SCAN", "starting_structure": "a calculated one from the Alexandria database"}, "ground_state": {"method": "r²SCAN", "program": "dft", "energy_above_hull_meV_per_atom": 40, "magnetic_order": "none"}, "notes_on_the_results": {"notes": ["The plasma frequency is 5.46 eV in the ab plane and 1.67 along c, with a root mean square of 4.56. On their own k-mesh, these sums have 0.24 states per eV and atom at the Fermi level.", "The resistivity times λ is 16.1 × 10⁻¹⁶ Ω m² in the ab plane and 104 along c, with a harmonic mean of 22.4."]}, "run_times": {"this_property": ["r²SCAN single point with band energies (10 atoms, 196 k-points, bands at 40 k-points): 23 s on 4 vCPUs (Intel Xeon).", "r²SCAN single point with band energies, 11 runs (10 atoms, 196 k-points): from 8 s (bands at 105 k-points) to 49 s (bands at 1,984 k-points) on 16 vCPUs (AMD EPYC), summing to 4.0 min.", "BoltzTraP2, band interpolation and Boltzmann transport, 5 runs (10 atoms, 5 bands): from 5 s (40 irreducible k-points) to 18 s (1,470 irreducible k-points) on 4 vCPUs (AMD EPYC), summing to 47 s.", "BoltzTraP2, band interpolation and Boltzmann transport (10 atoms, 5 bands, 3,969 irreducible k-points): 75 s on 32 vCPUs (AMD EPYC).", "Together these used 1.8 vCPU-hours."]}}